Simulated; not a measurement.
{"formula": "Pb2Bi2Te5", "space_group": "P-3m1", "property": "plasma frequency and Fermi velocity", "method": {"name": "r²SCAN+rVV10", "program": "The DFT code and BoltzTraP2 26.3.1", "known_error": "In our tests on 28 metals, its plasma frequencies missed the measured ones by 13% in the median and were mostly too high, most of all in the magnets Fe and FeSn, at 1.7 and 2.6 times the measured."}, "notes": ["BoltzTraP2 interpolated the bands from 12821 irreducible k-points. The sums over the Fermi surface are at 300 K, without spin–orbit coupling. The plasma frequency is Drude's, unscreened. All electrons are taken to have one mean free path λ, which isn't calculated. Correlations that make electrons heavier are left out."], "caution": "Some of these results are doubtful; see the notes after them.", "structure": {"cell": {"a": 4.455, "c": 18.454}, "sites": [["Pb", "2c", 0, 0, 0.3368], ["Bi", "2d", "1/3", "2/3", 0.1081], ["Te", "1a", 0, 0, 0], ["Te", "2d", "1/3", "2/3", 0.4227], ["Te", "2d", "1/3", "2/3", 0.8005]], "relaxed_in": "r²SCAN+rVV10", "starting_structure": "a calculated one from the Materials Project"}, "values": {"plasma_frequency_eV": 0.93, "rms_fermi_velocity_1e5_m_per_s": 4.3, "resistivity_times_mean_free_path_1e-16_ohm_m2": 263, "lowest_plasma_frequency_eV": 0.52, "highest_plasma_frequency_eV": 1.08, "resistivity_times_mean_free_path_along_best_axis_1e-16_ohm_m2": 198, "resistivity_times_mean_free_path_along_worst_axis_1e-16_ohm_m2": 760}, "ground_state": {"method": "r²SCAN+rVV10", "program": "dft", "energy_above_hull_meV_per_atom": 68, "magnetic_order": "none"}, "notes_on_the_results": {"notes": ["The plasma frequency is 1.08 eV in the ab plane and 0.52 along c, with a root mean square of 0.93. On their own k-mesh, these sums have 0.063 states per eV and atom at the Fermi level.", "The resistivity times λ is 198 × 10⁻¹⁶ Ω m² in the ab plane and 760 along c, with a harmonic mean of 263.", "These figures aren't quite converged: between the two densest k-meshes that were used, the lowest, the middle and the highest plasma frequency differ by 0.02, 0.04 and 0.04 eV, and their root mean square by 4%.", "In this method it has few carriers, whose number rests on a slight overlap of the bands, so these figures are only rough.", "The remaining notes are on the crystal's structure and ground state.", "Another structure of this formula, one from Alexandria in space group P-3m1 too but with its atoms arranged differently, lies 60 meV per atom below the crystal.", "The ground state's bands, in r²SCAN+rVV10, touch or overlap only slightly, and that functional can close a real gap.", "Spin–orbit coupling takes the ground state's density of states at the Fermi level from 0.07 to 0.04 per eV per atom."]}, "run_times": {"this_property": ["r²SCAN+rVV10 single point with band energies (9 atoms, 98 k-points, bands at 38 k-points): 16 s on 4 vCPUs (AMD EPYC).", "r²SCAN+rVV10 single point with band energies, 18 runs (9 atoms, 98 k-points): from 10 s (bands at 100 k-points) to 3.7 min (bands at 1,832 k-points) on 16 vCPUs, summing to 17 min.", "BoltzTraP2, band interpolation and Boltzmann transport, 4 runs (9 atoms, 4 bands): from 2 s (38 irreducible k-points) to 8 s (1,286 irreducible k-points) on 4 vCPUs (AMD EPYC), summing to 15 s.", "BoltzTraP2, band interpolation and Boltzmann transport, 2 runs (9 atoms, 4 bands): 1.7 min (4,197 irreducible k-points) and 14 min (12,821 irreducible k-points) on 32 vCPUs (AMD EPYC).", "Together these used 13 vCPU-hours."]}}